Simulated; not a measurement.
{"formula": "BaCuAuSn2", "space_group": "I-4m2", "property": "Mössbauer parameters", "of": {"nucleus": "119Sn"}, "method": {"name": "r²SCAN", "program": "dft", "known_error": "In our tests its isomer shifts missed 27 measured ones by 0.12 mm/s on average, and its splittings were typically a quarter off, and too large for tin(II)."}, "notes": ["The parameters are for atoms at rest. Velocities are for the γ ray of 23.87 keV. The splitting has the sign of eQVzz, for the excited level's tabulated quadrupole moment Q of −132 mb (Stone, IAEA, INDC(NDS)-0833, 2021).", "The isomer shift is against CaSnO₃ or SnO₂, from the density at the nucleus by a straight line that is fitted to the measured shifts of 27 sites. How well it ranks similar crystals hasn't been tested.", "Spin–orbit coupling is left out, which can move the gradients at and beside Au and Sn. In our tests it moved some heavy elements' by next to nothing, and Bi's in Bi₂Se₃ by over half."], "values": {"sites": {"Sn": {"isomer_shift_mm_per_s": 1.97, "quadrupole_splitting_mm_per_s": -0.9, "Vzz_1e21_V_per_m2": 10.5, "asymmetry": 0.42, "Vzz_axis": "along c (towards a neighbouring Sn)"}}}, "structure": {"cell": {"a": 4.764, "c": 11.211}, "sites": [["Ba", "2a", 0, 0, 0], ["Cu", "2c", 0, 0.5, 0.25], ["Au", "2d", 0, 0.5, 0.75], ["Sn", "4e", 0, 0, 0.3675]], "relaxed_in": "r²SCAN", "starting_structure": "a calculated one from the Alexandria database"}, "ground_state": {"method": "r²SCAN", "program": "dft", "energy_above_hull_meV_per_atom": 65, "magnetic_order": "none"}, "notes_on_the_results": {"notes": ["By Löwdin's projections, Sn's valence shell holds 1.48 s and 3.00 p electrons, of which the p orbital along the axis of Vzz holds 0.87 electrons, and the two across it 1.06 each on average. These counts move charge from anions to cations, so they compare only between sites with like neighbours, and to about 0.03 electron. In our tests an imbalance of under 0.2 electron followed the gradient poorly. In a few test crystals an s electron was worth about +3.6 mm/s of shift, and a p electron −0.4."]}, "run_times": {"this_property": ["r²SCAN single point with electric field gradients, 2 runs (5 atoms): 32 s (1,600 k-points) and 56 s (3,200 k-points) on 4 vCPUs (AMD EPYC).", "r²SCAN single point (5 atoms, 864 k-points): 36 s on 4 vCPUs (AMD EPYC).", "Together these used 8.3 vCPU-minutes."]}}